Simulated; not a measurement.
{"formula": "YPd3Ge2", "space_group": "C2/m", "property": "electric field gradients and quadrupole couplings", "method": {"name": "r²SCAN", "program": "our DFT code", "known_error": "In our tests on 74 crystals, 83 quadrupole couplings of various elements lay typically 10% from the measured ones, and within 25% four times in five, though small ones can be far off."}, "notes": ["The gradients are for atoms at rest. Vzz is the tensor's principal value of largest size. A coupling is the size of eQVzz/h, for the isotope's tabulated quadrupole moment Q (Stone, IAEA, INDC(NDS)-0833, 2021). A site's number counts its element's sites in the structure's order."], "caution": "Some of these results are doubtful; see the notes after them.", "structure": {"cell": {"a": 16.598, "b": 4.017, "c": 9.955, "beta": 108.13}, "sites": [["Y", "2a", 0, 0, 0], ["Y", "4i", 0.1539, 0, 0.6958], ["Pd", "2d", 0, 0.5, 0.5], ["Pd", "4i", 0.0405, 0, 0.3297], ["Pd", "4i", 0.2185, 0, 0.3912], ["Pd", "4i", 0.3194, 0, 0.0369], ["Pd", "4i", 0.3803, 0, 0.8042], ["Ge", "4i", 0.1982, 0, 0.1319], ["Ge", "4i", 0.3627, 0, 0.5461], ["Ge", "4i", 0.4603, 0, 0.2174]], "relaxed_in": "r²SCAN", "starting_structure": "a calculated one from the Alexandria database"}, "values": {"sites": {"Y1": {"Vzz_1e21_V_per_m2": -7.0, "asymmetry": 0.94}, "Y2": {"Vzz_1e21_V_per_m2": 2.91, "asymmetry": 0.15}, "Pd1": {"Vzz_1e21_V_per_m2": -0.98, "asymmetry": 0.29, "isotope": "105Pd", "quadrupole_coupling_size_MHz": 15.6, "highest_NQR_line_MHz": 4.61}, "Pd2": {"Vzz_1e21_V_per_m2": -2.54, "asymmetry": 0.79, "isotope": "105Pd", "quadrupole_coupling_size_MHz": 40.5, "highest_NQR_line_MHz": 11.1}, "Pd3": {"Vzz_1e21_V_per_m2": -1.93, "asymmetry": 0.59, "isotope": "105Pd", "quadrupole_coupling_size_MHz": 30.8, "highest_NQR_line_MHz": 8.73}, "Pd4": {"Vzz_1e21_V_per_m2": -3.29, "asymmetry": 0.78, "isotope": "105Pd", "quadrupole_coupling_size_MHz": 52.4, "highest_NQR_line_MHz": 14.4}, "Pd5": {"Vzz_1e21_V_per_m2": -2.97, "asymmetry": 0.06, "isotope": "105Pd", "quadrupole_coupling_size_MHz": 47.5, "highest_NQR_line_MHz": 14.2}, "Ge1": {"Vzz_1e21_V_per_m2": -3.29, "asymmetry": 0.42, "Vzz_axis": "at 20° to its shortest bond (to Pd)", "isotope": "73Ge", "quadrupole_coupling_size_MHz": 15.6, "highest_NQR_line_MHz": 2.56}, "Ge2": {"Vzz_1e21_V_per_m2": -1.71, "asymmetry": 0.2, "Vzz_axis": "towards a neighbouring Pd", "isotope": "73Ge", "quadrupole_coupling_size_MHz": 8.09, "highest_NQR_line_MHz": 1.34}, "Ge3": {"Vzz_1e21_V_per_m2": -3.49, "asymmetry": 0.81, "Vzz_axis": "along b", "isotope": "73Ge", "quadrupole_coupling_size_MHz": 16.5, "highest_NQR_line_MHz": 2.6}}}, "ground_state": {"method": "r²SCAN", "program": "our DFT code", "energy_above_hull_meV_per_atom": 0, "magnetic_order": "none"}, "notes_on_the_results": {"notes": ["By Löwdin's projections, Ge1's p orbital along the axis of Vzz holds 1.02 electrons, and the two across it 0.99 each on average; Ge2's p orbital along the axis of Vzz holds 1.00 electrons, and the two across it 1.01 each on average; Ge3's p orbital along the axis of Vzz holds 1.05 electrons, and the two across it 1.01 each on average. These counts move charge from anions to cations, so they compare only between sites with like neighbours, and to about 0.03 electron. In our tests an imbalance of under 0.2 electron followed the gradient poorly.", "The gradient at Pd1, Pd2, Pd3, Pd4 and Pd5 is what is left of large parts that cancel. In our repeats of gradients over 0.3 × 10²¹ V/m² that passed our other checks, our DFT code's and VASP's sizes differed by over a quarter at 3 of 36 sites of Pd and 12 of 55 of Pt.", "At Y1, Y2, Pd1, Pd2, Pd3, Pd4 and Pd5, a coarser mesh of k-points may change the gradient by up to a quarter, or by 0.04 × 10²¹ V/m² where it is small.", "Where the asymmetry is near 1, Vzz's sign and axis say little."]}, "run_times": {"this_property": ["Our DFT code, r²SCAN single point with electric field gradients, 2 runs (18 atoms): 16 s (288 k-points) and 83 s (756 k-points) on 16 vCPUs.", "Our DFT code, r²SCAN single point (18 atoms, 288 k-points): 42 s on 16 vCPUs (Intel Xeon).", "Together these used 38 vCPU-minutes."]}}